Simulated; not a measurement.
{"property": "formation energy and charge levels of a defect in a 2D semiconductor or insulator", "host": "monolayer h-BN (honeycomb)", "formula": "BN", "defect": "an adatom of Fe", "symbol": "Fe_ad", "series": ["Adatoms on monolayer h-BN, with what is put in changing", "Monolayers with Fe as an adatom, with the host changing"], "method": "Plane-wave PAW DFT in our DFT code, on a free-standing monolayer that repeats only in its plane, with no symmetry and no vibrations. r²SCAN+rVV10 made 120 rough relaxations in a cell of 50 sites at one k-point, from different sites, remade bonds, random moves and net spins, and from the lowest neutral shapes among 120 relaxations in the learned potential PET-MAD and in another. r²SCAN+rVV10 relaxed the lowest few at each charge in the main cell of 162 sites at Γ, and HSE06, which has no dispersion here, relaxed the lowest few of those, and each charge's shape at the next. r²SCAN+rVV10 also tried HSE06's lowest. rev-vdW-DF2 relaxed only r²SCAN+rVV10's lowest, or failing that HSE06's. Each of these three functionals has its own lattice, which is held. Forces were brought under 0.025 eV/Å. The charges from −2 to +2 were tried. The screened hybrid is a single point on HSE06's structure. It is r²SCAN with a share of exact exchange that follows the sheet's calculated screening, from 18% at short range to 100% at long range. Spin–orbit coupling is only in the values that name it, which are single points with any moment along the normal. Each listed charge's lowest state in the main cell was tested by our DFT code's search for lower electronic states. A charged cell is corrected to a lone defect by our own form of the dielectric-slab correction (after Komsa and others, Phys. Rev. X 4, 031044), with r²SCAN+rVV10's static polarisabilities and the far atoms' potentials.", "lab_check_and_known_error": "This kind missed its lab check for levels, sites and ionisation energies, and passed it for the type of doping. The levels were measured by tunnelling in Mo and W dichalcogenides on substrates, while these sheets are free, and are themselves uncertain by 0.1 to 0.35 eV. With spin–orbit shifts added, HSE06's one-electron levels missed 21 measured depths by 0.30 eV on average (14% of the gap, against a mark of 10%), mostly by being shallower, and ordered 87% of clearly different pairs rightly. Its charge transition levels missed 12 by 0.29 eV (15%), the screened hybrid's by 0.27 (14%), and both ordered only 55% rightly. HSE06 had the measured type of doping in 24 of 26 cases, and the site, shape or spin in 10 of 14, some of them measured on thicker crystals, and two hosts' ionisation energies missed by 3% on average. Before doubtful measurements were set aside those were 25 of 29, 10 of 15 and, for three hosts, 6%. No formation energy was checked against a measurement. In r²SCAN+rVV10, and mostly in Mo and W dichalcogenides, a cell about twice as large moved formation energies and levels by 0.02 eV on average (under 1% of the mean energy or gap), though a shallow carrier's can move by 0.2. In that functional VASP repeated 49 formation energies to 0.02 eV on average (0.7% of their mean size), and 99 levels to under 0.01 eV (0.3% of the gap). In 59 cases from across this kind, a search with three times the starts found an HSE06 state that was over 0.1 eV lower (4% of a typical gap) at 10 of 195 charges, by up to 0.85 eV, though at none in a Mo or W dichalcogenide.", "definitions": "A defect counts as named while its guests stay near their sites and no other atom leaves its own by most of a bond. Other defects of the same atoms, such as swaps, weren't searched in full. Charge transition levels are thermodynamic, between the lowest shapes and spins found at each charge, and include the weakly screened energy of charging a sheet in vacuum. Of the band gaps, only the screened hybrid's and G₀W₀'s have that energy too, so a level just beyond another method's edge (a negative depth) can be inside a free sheet's gap. The screened hybrid's depths can be a few tenths of an eV too large, as its gap is mostly wider than G₀W₀'s and lacks spin–orbit coupling. A substrate or a dielectric would narrow the gap, and make donors and acceptors shallower. A carrier spreads over the cell if its mean weight on the outer half of the atoms is over 60% of that on all. A charge that is only such a carrier isn't counted, and a method that doesn't hold a charge has no value for its levels. A defect that is positive at mid-gap acts as a donor, and one that is negative as an acceptor, while a neutral one may still be a deep trap. There two charges are given where a level lies within 0.1 eV, and a neutral defect's spread carrier counts as given up. The screening length is 2π times the in-plane polarisability. One-electron levels are Kohn–Sham eigenvalues above that method's valence band, aligned by the far atoms with no charge correction. They're among the ten bands on either side of the last filled one, less those that spread over the cell. Without spin or spin–orbit coupling each holds two electrons. HSE06's solid reservoirs have r²SCAN+rVV10's cells, which are scaled to its own minimum unless they hold layers, chains or molecules. In a limit that is rich in one of the host's elements, the monolayer sets the other's, and no further compound is considered. A method in which the monolayer is unstable against its elements has no such limits. Heights count from the bent sheet, and nearest atoms are in Å from the defect's middle, with z along the normal. Moments are Hirshfeld's. A small v is a vacancy.", "notes": ["The bottom of this sheet's conduction band is a weakly bound state near the vacuum level, so depths from it are less sure.", "The functionals differ over magnetic metals, and HSE06 suits them least, so formation energies from metallic Fe are less sure, though the levels don't rest on that. In HSE06, r²SCAN+rVV10 and rev-vdW-DF2 that metal has 2.9, 2.6 and 2.1 μB, and a cohesion of 3.3, 4.9 and 5.0 eV an atom.", "Fe_ad(0) is counted, in r²SCAN+rVV10 and the runs that start from it, with another shape. There: One Fe lies 2.35 Å from the sheet's middle plane, in line with a site of N along the normal, with 1 N at 2.24 Å.", "In HSE06 the level to the charge +2 lies well inside the valence band, and isn't listed.", "At the charge -2, HSE06 didn't hold a further electron at the defect."], "host_values": {"lattice_constants_Å": {"HSE06": [2.495], "r²SCAN+rVV10": [2.499], "rev-vdW-DF2": [2.509]}, "bonds_in_HSE06_Å": {"B–N": [1.44]}, "band_gap_eV": {"HSE06": 5.67, "screened hybrid": 7.72, "r²SCAN+rVV10": 5.21, "rev-vdW-DF2": 4.36, "r²SCAN+rVV10 with spin–orbit coupling": 5.21, "G₀W₀ from r²SCAN, on HSE06's structure": 7.34}, "valence_band_from_the_vacuum_eV": {"HSE06": -6.57, "screened hybrid": -7.85, "r²SCAN+rVV10": -6.04, "rev-vdW-DF2": -5.97, "r²SCAN+rVV10 with spin–orbit coupling": -6.04}, "static_screening_length_in_r²SCAN+rVV10_Å": 8.6, "formation_energy_eV_per_formula_unit": {"HSE06": -2.67, "r²SCAN+rVV10": -2.69, "rev-vdW-DF2": -2.55}}, "formation_energy_when_neutral_eV": {"caution": "Some of these results are doubtful; see the notes after them.", "from bcc Fe": {"HSE06": 3.31, "r²SCAN+rVV10": 4.48, "rev-vdW-DF2": 4.73}, "notes_on_the_results": {"caution": ["At the charge 0, r²SCAN+rVV10 has another shape or spin than HSE06, and rev-vdW-DF2 starts from that."]}}, "energy_released_as_the_free_neutral_atom_joins_the_sheet_eV": {"HSE06": 0.02, "r²SCAN+rVV10": 0.4, "rev-vdW-DF2": 0.31}, "charge_with_the_Fermi_level_at_mid_gap": {"HSE06": "0", "screened hybrid": "0", "r²SCAN+rVV10": "0", "rev-vdW-DF2": "0"}, "charges_stable_within_the_gap": {"HSE06": [1, 0, -1], "screened hybrid": [1, 0, -1]}, "charge_transition_levels": [{"transition": "(+1/0)", "caution": "Some of these results are doubtful; see the notes after them.", "from_the_vacuum_eV": {"HSE06": -5.17, "screened hybrid": -5.16, "r²SCAN+rVV10": -5.05, "rev-vdW-DF2": -5.19, "r²SCAN+rVV10 with spin–orbit coupling": -5.05}, "above_the_valence_band_eV": {"HSE06": 1.4, "screened hybrid": 2.69, "r²SCAN+rVV10": 0.99, "rev-vdW-DF2": 0.78, "r²SCAN+rVV10 with spin–orbit coupling": 0.99}, "below_the_conduction_band_eV": {"HSE06": 4.27, "screened hybrid": 5.03, "r²SCAN+rVV10": 4.21, "rev-vdW-DF2": 3.58, "r²SCAN+rVV10 with spin–orbit coupling": 4.21}, "notes_on_the_results": {"caution": ["At the charge 0, r²SCAN+rVV10 has another shape or spin than HSE06, and rev-vdW-DF2 starts from that."]}}, {"transition": "(0/-1)", "caution": "Some of these results are doubtful; see the notes after them.", "from_the_vacuum_eV": {"HSE06": -1.26, "screened hybrid": -1.35, "r²SCAN+rVV10": -1.6, "rev-vdW-DF2": -2.08, "r²SCAN+rVV10 with spin–orbit coupling": -1.6}, "above_the_valence_band_eV": {"HSE06": 5.31, "screened hybrid": 6.5, "r²SCAN+rVV10": 4.45, "rev-vdW-DF2": 3.9, "r²SCAN+rVV10 with spin–orbit coupling": 4.44}, "below_the_conduction_band_eV": {"HSE06": 0.36, "screened hybrid": 1.22, "r²SCAN+rVV10": 0.76, "rev-vdW-DF2": 0.47, "r²SCAN+rVV10 with spin–orbit coupling": 0.76}, "notes_on_the_results": {"caution": ["At the charge 0, r²SCAN+rVV10 has another shape or spin than HSE06, and rev-vdW-DF2 starts from that."]}}], "agreement_of_the_methods": "HSE06, r²SCAN+rVV10 and rev-vdW-DF2 agree on the sign of the formation energy from the elements, and span 1.42 eV, or 30% of the largest. HSE06, screened hybrid, r²SCAN+rVV10 and rev-vdW-DF2 agree on its charge at mid-gap. From the vacuum, the 4 functionals' (+1/0) levels span 0.14 eV, or 2% of HSE06's gap. From the vacuum, the 4 functionals' (0/-1) levels span 0.82 eV, or 14% of HSE06's gap.", "states": [{"charge": 1, "method": "HSE06", "net_spin_μB": 3, "structure": "One Fe lies 1.83 Å from the sheet's middle plane, in a hollow, with 3 N at 2.28 Å and 3 B at 2.33 and 2.38 (×2) Å. The sheet bends by 0.2 Å across the cell.", "largest_moments_μB": ["Fe 2.91"], "Bader_charges_e": ["Fe +0.82"], "one_electron_levels_in_the_gap_eV": {"HSE06": ["2.31: up, empty, 83% on Fe, 10% on N, 7% on B", "5.12 (×2): up, empty, 48% on B, 27% on N, 25% on Fe", "5.60: up, empty, 65% on B, 31% on N", "0.12 (×2): down, filled, 88% on Fe, 8% on N", "3.05: down, empty, 81% on Fe, 11% on N, 8% on B", "4.00: down, empty, 55% on Fe, 29% on B, 16% on N", "4.81: down, empty, 78% on Fe, 12% on B, 9% on N", "4.87: down, empty, 77% on Fe, 13% on B, 10% on N", "5.28: down, empty, 56% on B, 27% on N, 18% on Fe", "5.64: down, empty, 66% on B, 31% on N"], "r²SCAN+rVV10 with spin–orbit coupling": ["0.42: filled", "0.57: filled", "1.43: empty", "2.36: empty", "2.52: empty", "3.24: empty", "3.27: empty", "4.35: empty", "4.40: empty", "4.55: empty", "4.79: empty", "4.86: empty", "4.90: empty", "5.05 (×3): empty", "5.07: empty", "5.10: empty", "5.15: empty"]}, "charge_correction_eV": 0.97, "nearest_atoms": ["Fe 0.00 0.00 1.98", "N 1.25 0.68 0.20", "N 0.00 -1.47 0.24", "N -1.25 0.68 0.20", "B 0.00 1.43 0.14", "B 1.28 -0.77 0.12", "B -1.28 -0.77 0.12"], "next_states_found": [{"higher_by_eV": {"HSE06": 0.07}, "net_spin_μB": 5, "structure": "One Fe lies 2.04 Å from the sheet's middle plane, in a hollow, with 3 N at 2.40, 2.45 and 2.47 Å and 3 B at 2.54 (×2) and 2.56 Å."}]}, {"charge": 0, "method": "HSE06", "net_spin_μB": 4, "structure": "One Fe lies 3.96 Å from the sheet's middle plane, leaning from its nearest atom, with 1 B at 3.99 Å. No covalent bond's length joins the Fe to the sheet.", "largest_moments_μB": ["Fe 4.01"], "Bader_charges_e": ["Fe +0.03"], "one_electron_levels_in_the_gap_eV": {"HSE06": ["0.72: up, filled, 96% on Fe", "5.25: up, empty, 75% on Fe, 13% on N, 12% on B", "5.38 (×2): up, empty, 76% on Fe, 12% on B, 12% on N", "1.51: down, filled, 95% on Fe", "3.74: down, empty, 99% on Fe", "4.00 (×2): down, empty, 99% on Fe", "4.88: down, empty, 99% on Fe", "5.53 (×3): down, empty, 66% on Fe, 17% on B, 17% on N"], "r²SCAN+rVV10 with spin–orbit coupling": ["0.28: filled", "0.74: filled", "2.06: filled", "2.46: filled", "2.53: filled", "4.10: empty", "4.35: empty", "4.51: empty", "4.95: empty", "4.98: empty", "5.03: empty"]}, "nearest_atoms": ["Fe 0.00 0.00 3.96", "B -0.40 -0.01 -0.01", "N 0.85 -0.73 -0.01", "N -0.40 1.43 -0.01", "N -1.65 -0.73 -0.01"], "next_states_found": [{"higher_by_eV": {"HSE06": 0.34}, "net_spin_μB": 4, "structure": "One Fe lies 2.25 Å from the sheet's middle plane, bridging two atoms, with 1 B at 2.28 Å and 1 N at 2.36 Å."}]}, {"charge": -1, "method": "HSE06", "net_spin_μB": 3, "structure": "One Fe lies 2.58 Å from the sheet's middle plane, in line with a site of B along the normal, with 1 B at 2.27 Å. The sheet bends by 0.3 Å across the cell.", "largest_moments_μB": ["Fe 3.26", "B -0.11"], "Bader_charges_e": ["Fe -0.36"], "one_electron_levels_in_the_gap_eV": {"HSE06": ["0.24 (×2): up, filled, 65% on N, 25% on Fe, 10% on B", "0.53: up, filled, 80% on Fe, 16% on N", "0.59: up, filled, 66% on Fe, 28% on N, 6% on B", "0.76: up, filled, 86% on Fe, 11% on N", "1.16: up, filled, 88% on Fe, 9% on N", "1.81: up, filled, 99% on Fe", "3.59: up, filled, 76% on Fe, 13% on N, 11% on B", "0.33 (×2): down, filled, 86% on N, 14% on B", "3.65: down, filled, 47% on Fe, 29% on B, 24% on N", "3.74: down, filled, 98% on Fe", "4.32: down, filled, 88% on Fe, 6% on B, 6% on N"], "r²SCAN+rVV10 with spin–orbit coupling": ["0.30 (×4): filled", "1.28: filled", "1.35: filled", "1.53: filled", "1.96: filled", "2.72: filled", "3.16: filled", "3.42: filled", "3.89: filled", "4.28: filled"]}, "charge_correction_eV": 1.03, "nearest_atoms": ["Fe 0.00 0.00 2.87", "B 0.02 0.02 0.60", "N -1.24 -0.70 0.28", "N 1.28 -0.70 0.28", "N 0.02 1.48 0.27"]}], "lowest_neutral_shapes_of_the_search": [{"method": "r²SCAN+rVV10, roughly, in the small cell", "above_the_lowest_eV": 0.0, "net_spin_μB": 4, "structure": "One Fe lies 2.25 Å from the sheet's middle plane, bridging two atoms, with 1 N at 2.21 Å and 1 B at 2.36 Å."}, {"method": "r²SCAN+rVV10, roughly, in the small cell", "above_the_lowest_eV": 0.0, "net_spin_μB": 4, "structure": "One Fe lies 2.36 Å from the sheet's middle plane, in line with a site of N along the normal, with 1 N at 2.26 Å."}, {"method": "r²SCAN+rVV10, roughly, in the small cell", "above_the_lowest_eV": 0.01, "net_spin_μB": 4, "structure": "One Fe lies 2.15 Å from the sheet's middle plane, bridging two atoms, with 1 N at 2.24 Å and 1 B at 2.28 Å."}, {"method": "r²SCAN+rVV10, roughly, in the small cell", "above_the_lowest_eV": 0.01, "net_spin_μB": 4, "structure": "One Fe lies 2.09 Å from the sheet's middle plane, in a hollow, with 1 N at 2.24 Å and 2 B at 2.38 and 2.44 Å."}], "run_times": ["r²SCAN+rVV10 single point in our DFT code (50 atoms): 9 s on 4 vCPUs (AMD EPYC).", "r²SCAN+rVV10 rough relaxations of the search, up to eight in turn, in our DFT code, 24 runs (51 atoms): 135 to 4,683 s each on 4 vCPUs (AMD EPYC, Intel Xeon).", "relaxations with a learned potential, and not DFT (51 atoms): 6 s on one shared H100.", "relaxations with the learned potential PET-MAD, and not DFT (51 atoms): 129 s on 16 vCPUs (AMD EPYC).", "r²SCAN+rVV10 single point in our DFT code, 5 runs (162 to 163 atoms): 28 to 2,071 s each on 16 vCPUs (AMD EPYC, Intel Xeon).", "r²SCAN+rVV10 relaxation in our DFT code, 12 runs (163 atoms): 201 to 3,762 s each on 16 vCPUs (AMD EPYC, AMD EPYC 9755, Intel Xeon).", "HSE06 single point in our DFT code (162 atoms): 16 s on one H200.", "HSE06 relaxation in our DFT code, 13 runs (163 atoms): 24 to 332 s each on one H100.", "HSE06 search for a lower electronic state in our DFT code, 4 runs (163 atoms): 109 to 363 s each on one H100.", "screened hybrid single point in our DFT code (162 atoms): 33 s on one H200.", "screened hybrid single point with a search for a lower electronic state in our DFT code, 4 runs (163 atoms): 259 to 912 s each on one H100.", "rev-vdW-DF2 single point in our DFT code (162 atoms): 27 s on 16 vCPUs (AMD EPYC).", "rev-vdW-DF2 relaxation with a search for a lower electronic state in our DFT code, 4 runs (163 atoms): 487 to 1,365 s each on 16 vCPUs (AMD EPYC, Intel Xeon).", "r²SCAN+rVV10 search for a lower electronic state in our DFT code, 4 runs (163 atoms): 433 to 1,642 s each on 16 vCPUs (AMD EPYC, Intel Xeon).", "r²SCAN+rVV10 spin–orbit single point in our DFT code (162 atoms): 14 s on one H200.", "r²SCAN+rVV10 spin–orbit single point with a search for a lower electronic state in our DFT code, 3 runs (163 atoms): 65 to 174 s each on one H100."]}